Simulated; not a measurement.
{"formula": "Rb2TeSe2", "space_group": "Cmc2_1", "property": "second-order optical susceptibility", "method": {"name": "r²SCAN perturbation theory to third order, for the electrons at low frequency with the ions held, on the structure from r²SCAN+rVV10", "program": "The DFT code, with our own scripts for the figures over directions", "known_error": "In our tests on CdTe, ZnGeP₂, GaAs and ZnO, whose gaps in r²SCAN are under 1.5 eV, the largest entries were 1.2, 1.2, 1.35 and 3.2 times those measured with infrared light (ZnO's by Zu et al., arXiv:2304.14532), and a smaller entry was far rougher."}, "notes": ["The response has local fields but no excitons, and keeps r²SCAN's own gap, which is about 1.1 eV on its k-mesh, though a mesh can miss the band edges.", "d is half of χ⁽²⁾, in Voigt's notation with x, y and z along a, b and c. Symmetry, and Kleinman's at low frequency, gives the entries that aren't listed, and all change sign in the inverted crystal.", "A powder's d is Kurtz and Perry's root mean square over orientations, which ignores phase matching. The largest d is a size, without its sign.", "A direction in square brackets is a lattice vector's.", "The values leave out spin–orbit coupling.", "The remaining notes are on the crystal's structure and ground state.", "Without spin–orbit coupling, a narrow gap in r²SCAN+rVV10 of a compound of Sb, Te, Hg or Tl can be too wide as well as too narrow."], "structure": {"cell": {"a": 7.917, "b": 10.927, "c": 7.972}, "sites": [["Rb", "4a", 0, 0.0767, 0], ["Rb", "4a", 0, 0.3996, 0.2], ["Te", "4a", 0, 0.279, 0.6419], ["Se", "8b", 0.2544, 0.1609, 0.3386]], "relaxed_in": "r²SCAN+rVV10", "starting_structure": "a calculated one from the Materials Cloud three-dimensional crystals database, as copied in the data set Massive Atomic Diversity"}, "values": {"powder_d_pm_per_V": 324, "largest_d_with_pump_and_harmonic_polarised_alike_pm_per_V": 540, "light_polarised_for_that_d": "along [101]", "d_pm_per_V": {"d31": -388, "d33": -364, "d32": -7.79}, "refractive_indices_for_light_polarised": {"along a": 2.894, "along b": 1.908, "along c": 2.679}, "miller_ratio_pm_per_V": 2.064}, "ground_state": {"method": "r²SCAN+rVV10", "program": "dft", "energy_above_hull_meV_per_atom": 0, "magnetic_order": "none"}, "notes_on_the_results": {"notes": ["Miller's ratio is the powder's d over the cube of the mean linear susceptibility. The run bounds its own numerical error at 0.18 pm/V in an entry of d."]}, "run_times": {"this_property": ["r²SCAN DFPT Raman tensors and χ⁽²⁾ with their ground state (10 atoms, 48 k-points, 6×6×6 k-mesh for the density and further k-points of its own for the field's response): 17 min on 16 vCPUs (Intel Xeon)."]}}